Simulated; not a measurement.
{"formula": "Pd3Cu2In2", "space_group": "C2/m", "property": "Bader charges", "method": {"name": "r²SCAN, with Bader's analysis of the density", "program": "our DFT code", "known_error": "In our tests on over 100 crystals, our DFT code's and VASP's mean charges of an element differed by 0.01 e in the median, and by about 0.3 e at most, in perchlorates, where our DFT code's match a calculation with all the electrons."}, "notes": ["A Bader charge is not an oxidation state: in a salt it's usually smaller, and in an alloy it also counts how the atoms share the space.", "Our own script averages the atoms' charges, and gives any maximum of the density on a bond between two like atoms of a non-metal or metalloid to those atoms.", "Electrons between the atoms, as in an electride, count as an atom's unless the density has a maximum there."], "structure": {"cell": {"a": 8.421, "b": 4.173, "c": 6.281, "beta": 101.41}, "sites": [["Pd", "2a", 0, 0, 0], ["Pd", "4i", 0.4064, 0, 0.2894], ["Cu", "4i", 0.1246, 0, 0.4293], ["In", "4i", 0.2992, 0, 0.8292]], "relaxed_in": "r²SCAN", "starting_structure": "a calculated one from the Alexandria database"}, "values": {"mean_charges_e": {"Pd": -0.48, "Cu": 0.07, "In": 0.66}, "mean_basin_volumes_Å3": {"Pd": 17.4, "Cu": 12.5, "In": 15.5}}, "ground_state": {"method": "r²SCAN", "program": "our DFT code", "energy_above_hull_meV_per_atom": 67, "magnetic_order": "none"}, "run_times": {"this_property": ["Our DFT code, r²SCAN single point with Bader charges (7 atoms, 810 k-points): 42 s on 4 vCPUs (AMD EPYC)."]}}